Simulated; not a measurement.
{"formula": "SrMg5Bi4", "space_group": "P-3m1", "property": "Seebeck coefficient against doping and temperature", "of": {"carriers": "electrons"}, "method": {"name": "Boltzmann equation at a constant relaxation time, on HSE06's bands with spin–orbit coupling, as our own script fitted them to its levels and r²SCAN's", "program": "The DFT code and BoltzTraP2 26.3.1", "known_error": "In our tests on five undoped semimetals at 300 K, it had the wrong sign in two, and missed the measured coefficients by 8 to 79 μV/K, while it gave another, Fe₂VAl, a false gap of about 1 eV. In later tests with the DFT code on ScAs and WSi₂, whose bands overlap by over 1 eV, it had the right signs, and missed their small coefficients by up to 7 μV/K. In our tests on 16 doped crystals with gaps under 1 eV in r²SCAN, it missed 66 measured coefficients by 20 μV/K in the median, and nine in ten by under 70. Our checks add no k-points between the lines that a note describes, so a value can occasionally be off by several times what they show, above all where many bands cross near an edge, as in a supercell."}, "notes": ["The undoped values hang on the gap, and the coefficient above all on the assumption that electrons and holes have the same relaxation time.", "Each mass is that of one parabolic band with as many electrons and the same conductivity or Seebeck coefficient. Those are of the electrons alone, and count the undoped crystal's own among them.", "The values without an axis are for grains of all orientations side by side.", "While one sign of carrier conducts, the coefficient depends on how the relaxation time changes with energy, and not on its length. The second set of values has scattering in proportion to the density of states, which in doped crystals missed measurements by more, nearly always falling short, and sometimes had the wrong sign.", "The highest power factor is sought among the dopings of 10¹⁷ to 10²¹ per cm³ that give the coefficient the carriers' own sign, and leave the Fermi level within 0.5 eV of the gap.", "Doping only moves the Fermi level in the static crystal's bands, which is crude at 10²¹ per cm³. Phonon drag and polarons are left out, and whether the crystal can be so doped or so heated isn't calculated.", "The remaining notes are on the crystal's structure and ground state.", "Without spin–orbit coupling, the gap in r²SCAN+rVV10 of a compound of Pb, Bi or Po can be far wider than the real one, as it is in PbTe and Bi₂Te₃.", "With spin–orbit coupling a gap in r²SCAN+rVV10 is usually too narrow, so it needn't be nearer the real one than the gap without."], "caution": "Some of these results are doubtful; see the notes after them.", "values": {"net_doping_per_cm3": [1e+18, 1e+19, 1e+20, 1e+21], "seebeck_coefficient_microvolt_per_K": {"300 K": [null, -160, -125, -19], "600 K": [-87, -110, -160, -37], "900 K": [-82, -93, -149, -56]}, "seebeck_coefficient_with_scattering_by_density_of_states_microvolt_per_K": {"300 K": [null, 10, null, -17], "600 K": [-3, -12, -84, -29], "900 K": [-20, -26, -78, -38]}, "seebeck_coefficient_by_axis_microvolt_per_K": {"a": {"300 K": [null, -238, -131, -19], "600 K": [-159, -177, -176, -38], "900 K": [-138, -146, -175, -56]}, "c": {"300 K": [79, 23, -92, -12], "600 K": [71, 58, -62, -27], "900 K": [76, 70, -3, -48]}}, "conductivity_over_relaxation_time_1e18_per_ohm_m_s": {"300 K": [1.4, 1.8, 9.5, 76], "600 K": [4.4, 4.6, 10, 76], "900 K": [8.1, 8.3, 12, 74]}, "conductivity_over_relaxation_time_by_axis_1e18_per_ohm_m_s": {"a": {"300 K": [1.2, 1.9, 12, 110], "600 K": [4.5, 4.9, 13, 110], "900 K": [9.0, 9.4, 15, 100]}, "c": {"300 K": [1.9, 1.6, 3.9, 16], "600 K": [4.1, 3.9, 4.2, 16], "900 K": [6.3, 6.2, 5.6, 16]}}, "undoped_seebeck_coefficient_microvolt_per_K": {"300 K": null, "600 K": -84, "900 K": -80}, "undoped_seebeck_coefficient_with_scattering_by_density_of_states_microvolt_per_K": {"300 K": null, "600 K": -2, "900 K": -20}, "undoped_seebeck_coefficient_by_axis_microvolt_per_K": {"a": {"300 K": null, "600 K": -157, "900 K": -136}, "c": {"300 K": 83, "600 K": 73, "900 K": 77}}, "undoped_conductivity_over_relaxation_time_1e18_per_ohm_m_s": {"300 K": 1.4, "600 K": 4.3, "900 K": 8.1}, "undoped_conductivity_over_relaxation_time_by_axis_1e18_per_ohm_m_s": {"a": {"300 K": 1.2, "600 K": 4.4, "900 K": 8.9}, "c": {"300 K": 2.0, "600 K": 4.2, "900 K": 6.4}}, "undoped_carriers_of_each_sign_per_cm3": {"300 K": 6.9e+18, "600 K": 2.7e+19, "900 K": 5.5e+19}, "fermi_level_above_the_conduction_band_bottom_eV": {"300 K": [-0.03, -0.02, 0.06, 0.39], "600 K": [-0.05, -0.04, 0.03, 0.38], "900 K": [-0.07, -0.06, 0.01, 0.38]}, "conductivity_mass_in_electron_masses": {"300 K": [0.28, 0.28, 0.3, 0.37], "600 K": [0.31, 0.31, 0.31, 0.37], "900 K": [0.32, 0.32, 0.33, 0.38]}, "seebeck_mass_in_electron_masses": {"300 K": [null, 1.1, 1.1, 0.62], "600 K": [0.97, 0.97, 0.94, 0.62], "900 K": [0.88, 0.87, 0.85, 0.63]}, "highest_power_factor_over_relaxation_time_1e10_W_per_m_K2_s": {"300 K": null, "600 K": 29, "900 K": 41}, "doping_at_that_power_factor_per_cm3": {"300 K": null, "600 K": 2e+20, "900 K": 3e+20}, "seebeck_coefficient_at_that_power_factor_microvolt_per_K": {"300 K": null, "600 K": -133, "900 K": -126}, "gap_of_these_bands_eV": 0.0}, "structure": {"cell": {"a": 4.723, "c": 15.323}, "sites": [["Sr", "1a", 0, 0, 0], ["Mg", "1b", 0, 0, 0.5], ["Mg", "2d", "1/3", "2/3", 0.1981], ["Mg", "2d", "1/3", "2/3", 0.6747], ["Bi", "2d", "1/3", "2/3", 0.3935], ["Bi", "2d", "1/3", "2/3", 0.8673]], "relaxed_in": "r²SCAN+rVV10", "starting_structure": "a calculated one, made by putting other elements into a structure from the Materials Project or the Crystallography Open Database and relaxing it with the learned potential PET-OMat"}, "ground_state": {"method": "r²SCAN+rVV10", "program": "dft", "energy_above_hull_meV_per_atom": 4, "magnetic_order": "none"}, "notes_on_the_results": {"notes": ["The bands are r²SCAN's, corrected by a fit to HSE06's own levels at 49 k-points. Near the edges the fit misses a point that is left out of it by about 6 meV, on average.", "The bands have next to no gap or overlap, against a gap of 0.07 eV in r²SCAN with spin–orbit coupling. A narrow gap or an overlap can change much with the method, and these results with it.", "The sums count the calculated bands' states within 1.2 eV of the band edges, with BoltzTraP2's limit on the Fermi function's argument (fd._FD_XMAX) set to 60. For the second set, our script finds the mean squared velocity at each energy in bins of 0.005 meV, on up to eight randomly shifted k-meshes.", "BoltzTraP2 interpolated the bands from 1,967 k-points that symmetry leaves distinct, and misses further points near the edges by about 2 meV. The crystal's lattice planes lie up to 15.3 Å apart, so each k-point near a band edge was put on a line of 16 across the zone, at right angles to those planes. As a check, the sums were repeated with lines of half as many, and with a Fourier series that is smoother from one line to the next, and on a coarser mesh of the interpolated bands, each time with other random shifts. That changes the given tables of Seebeck coefficients and conductivities by 5% or less, with a coefficient's size taken as at least 86 μV/K and at most 500. Any that it changes by over 5%, or doesn't give, is null, as is an axis's coefficient wherever its conductivity is. So is any mass or power factor that rests on one, or itself changes by over 10%, or whose best doping isn't settled.", "The undoped crystal's own electrons and holes change the coefficient by 10 μV/K or more up to 10¹⁹ per cm³ at 300 K, up to 10²⁰ at 600 K and up to 10²⁰ at 900 K, and the second set's often at heavier doping and lower temperature too. Those values hang on the gap, and on giving electrons and holes the same relaxation time."]}, "run_times": {"this_property": ["r²SCAN single point, 2 runs (10 atoms): 4 s (36 k-points) and 11 s (144 k-points) on 4 vCPUs (AMD EPYC).", "r²SCAN single point with band energies (10 atoms, 98 k-points, bands at 70 k-points): 11 s on 16 vCPUs (AMD EPYC).", "r²SCAN single point with band energies, 3 runs (10 atoms, 98 k-points): from 8 s (bands at 5 k-points) to 13 s (bands at 21 k-points) on 4 vCPUs (AMD EPYC), summing to 34 s.", "r²SCAN+SOC single point with band energies, 8 runs (10 atoms, 72 k-points): from 12 s (bands at 9 k-points) to 62 s (bands at 65 k-points) on 16 vCPUs, summing to 4.3 min.", "Gaussian-process model of a hybrid's correction to the bands, 4 runs: 1 s each on 4 vCPUs (AMD EPYC), summing to 4 s.", "HSE06+SOC single point with band energies, 6 runs (10 atoms, 36 k-points, light settings): from 80 s to 3.1 min (both of those: bands at 6 k-points) on 32 vCPUs (Intel Xeon), summing to 14 min.", "r²SCAN+SOC single point with band energies, 13 runs (10 atoms, 72 k-points): from 26 s (bands at 122 k-points) to 2.8 min (bands at 121 k-points) on 16 vCPUs (Intel Xeon), summing to 18 min.", "BoltzTraP2, band interpolation and Boltzmann transport, 4 runs (10 atoms, 7 bands): from 27 s (995 irreducible k-points) to 62 s (1,967 irreducible k-points) on 4 vCPUs (AMD EPYC), summing to 3.0 min.", "Together these used 14 vCPU-hours."]}}